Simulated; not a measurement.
{"title": "A matched pair for the selective deposition of Mo: MoCl₅, with thiophene as the inhibitor, on TiN(100) and on SiO₂", "precursor": "MoCl₅ [molybdenum pentachloride]", "inhibitor": "thiophene", "co-reactant": "H₂ [hydrogen]", "series": ["Selective deposition: each precursor, after thiophene, on two surfaces. The first is bare TiN(100), and the second is amorphous SiO₂ with 4.1 OH per nm²", "Selective deposition: MoCl₅ [molybdenum pentachloride], after each inhibitor, on two surfaces. The first is bare TiN(100), and the second is amorphous SiO₂ with 4.1 OH per nm²"], "method": "Plane-wave PAW DFT, on periodic slabs. Learned potentials quenched any glass and proposed the poses and paths, and r²SCAN+rVV10 refined the lowest, so it gives the structures, bond lengths and charges. The other functionals' energies are single points on those structures, with hybrids only where the slab has a gap. A lower pose or path may exist, and only a few sorts of first reaction were searched. On a layer those were up to three sorts at what is left of the surface, and one attack on the inhibitor.", "known_errors": "Such calculations failed our test of whether they predict a measured selectivity. A kinetic rule, which we fixed beforehand, turned their energies into a call of growth on one surface, on the other, or with no selectivity. It was right for 22 of 50 published cases (44%), where always saying “no selectivity” is right for 25. Of the 25 selective cases it got 6 and had 3 backwards, and it called 9 of the other 25 selective. Where all the functionals agreed it was right for 19 of 38. On 24 further cases it got 11, as does that same guess. This tests the slabs, the energies and that rule together, and says nothing of any one energy's accuracy. The simpler comparisons of rates that are given here weren't tested themselves, and neither they nor the methods' agreement should be read as a forecast of whether or where a film grows. Each surface is one small, ideal patch, which is taken to stay as it is. A rate is that of the most reactive site that was found, however scarce, so a face with few such sites can seem as reactive as one with many. Steps, grain boundaries, dirt, later reactions, the precursor's decomposition in the gas and the growth of nuclei are left out, so a ratio of first steps' rates isn't a film's selectivity. This method's transition states missed our check against measurements: r²SCAN+rVV10 put 18 of 19, mostly of small molecules on silicon and metals, lower against the gas than experiments do, and was off by 0.38 eV on average (76% of their mean size, or 3.7 decades in a rate at 250 °C), and rev-vdW-DF2 by 0.30 eV (59%). A second check judged r²SCAN+rVV10's mean errors by pass marks that we fixed beforehand. Its measurements are mostly of small molecules, and its desorptions mostly of weakly bound ones, near 200 K. The 55 free-energy barriers to desorption from metals were 22% off, mostly too high, which passes, but is no better than guessing one value for all (rev-vdW-DF2 was 30% off, mostly too low, and misses). Without Au and Ag r²SCAN+rVV10's error is 32%, which would miss. The 31 on bare oxides and graphite were 18% off, which passes (rev-vdW-DF2 was 29% off, and misses). The 20 prefactors of desorption were 1.5 decades off, mostly too high, which only just passes, but is no better than guessing one value for all. The 16 free-energy barriers to a first reaction on metals were 26% off, mostly too low, which misses (rev-vdW-DF2 was 26% off, mostly too low, and misses). The 14 free-energy barriers to a layer's decomposition on metals were 51% off, mostly too high, which misses, and is no better than guessing one value for all (rev-vdW-DF2 was 50% off, and misses). The worst was four times too high, in a perfect layer that left its fragments no free site, and 3 more layers gave no value. The 10 chances that a precursor reacts at a collision were 4.2 decades off, too high in 8, which misses, and is no better than guessing one value for all (rev-vdW-DF2 was 4.0 decades off, too high in 8, and misses). About half of those references are our estimates from the dose that saturates a face, whereas the calculation is for its best site. The 12 chances that H₂ or CH₄ reacts at a collision with a metal were 1.6 decades off, too high in 12, which passes (rev-vdW-DF2 was 1.0 decades off, too high in 10, and passes). The 43 full layers' densities were 27% off, which misses. On metals the outcome was right for 42 of 43 molecules that react on heating, and 18 of 27 that leave whole, which misses. Another 5 of its slowest cases hadn't ended. No rate was checked for a precursor of Mo, Ru or Hf, on a native oxide, or for any precursor on a layer. The SiO₂ slab isn't in its lowest form. The values here count from the slab as it was prepared, unless they say otherwise.", "definitions": "Energies are electronic ones, in eV, with no zero-point term. A binding energy, a top and a reaction energy count from the surface and the molecule apart, and are negative where they lie lower. A reaction's top is its highest saddle, or what stands in for one, and its products may lie higher still. Its barrier is that top above the whole molecule's bound state, as it's given. No barrier was searched between that state and the gas or a path's start, so the desorption barrier is taken as the binding's size. A reaction's values are those of the site where its path was followed, and its product may lie lower at another. A table of the fastest reaction's rates takes each method's own fastest at each temperature. But on a layer each reaction's way in from the gas was followed too, and gives the top where it's the harder step. A layer's loss counts from the intact layer, with any co-reactant apart. It's that of one of the better-held molecules, so a weaker one may go sooner, and the last ones later. A method that has no value for it is given r²SCAN+rVV10's in the fates. Those and the uptakes are a freshly dosed layer's, before any co-reactant. A star marks what is bound to the surface, and ·H a molecule or ligand that has taken up a hydrogen.", "rates": {"about": "Rates are by transition-state theory, from each named method's energies on r²SCAN+rVV10's structures, with a value for each temperature. The spread is the range of the methods' logarithms. rev-vdW-DF2 and optB88-vdW are close kin, so their agreement shows little. Gases are ideal, with their translation, rigid rotation, symmetry number and spin. Calculated vibrations are r²SCAN+rVV10's harmonic ones, of the whole molecule and of the surface's light atoms that it engages. A small imaginary one counts as real, and any under 50 cm⁻¹ is raised to that. Vibrations from the clean face are r²SCAN+rVV10's harmonic ones for the same sort of state without the inhibitor, so they leave out any entropy that crowding takes. Estimated vibrations come from a rule of ours, which turns a gas's rigid motions into soft vibrations and is fitted to calculated ones, so their prefactors are only typical ones. On 919 calculated states, most of them outside that fit, it misses the free energy's thermal part by 12% on average (about 13-fold in a rate at 280 °C), and by far more with bulky ligands, so it's shifted to match a like calculated state where there is one. Every site is taken to cover 0.2 nm², to match the calculated one, to ignore its neighbours and to trap each molecule that strikes it while it's empty. Desorption follows from that by detailed balance. “At once” marks a constant over kT/h, about 10¹³ s⁻¹, where this theory fails and no spread is given. A reaction's rate is how fast an unreacted site is converted for good, if that were its only reaction. A product can fall back until its by-product leaves, or until a further step uses it up, which is assumed to take a second. Only the time that a site spends unreacted is counted, so a rate can exceed that step's. A layer's group that leaves as a molecule counts as lost only once it's in the gas. An H atom that splits off an arriving molecule on a metal is assumed not to return. The rate includes the wait for a molecule, so it can't exceed the collisions, and methods that all reach that limit may still differ on the barrier. Tunnelling, other conformers and a weakly bound molecule's free gliding are left out, so the spread isn't the whole error. These are single steps on an ideal face, and not rates of growth.", "celsius": [250, 400, 550], "pressures_Pa": {"precursor": 10, "inhibitor": 100, "co-reactant": 100}}, "surfaces": {"TiN(100)": {"is": "bare TiN(100)", "work_function_eV": {"r²SCAN+rVV10": 2.79}}, "SiO₂": {"is": "amorphous SiO₂ with 4.1 OH per nm²", "note": "This is one patch of 1.5 nm² of one glass, whose sites differ from each other and from other patches'. It has strained small rings, and hollows about 5 Å deep.", "slab's_band_edges_from_the_vacuum_eV": {"r²SCAN+rVV10": {"highest_filled": -8.15, "lowest_empty": -1.93}, "HSE06-D3(BJ)": {"highest_filled": -9.09, "lowest_empty": -1.75}}}}, "precursor_on_the_clean_surfaces": {"TiN(100)": {"cell": "1.16 nm², 104 atoms before the gas, 3×3 k-points and 510 eV", "whole_molecule": {"shortest_distances_Å": {"its Cl to the face's Ti": 2.42, "its Mo to the face's N": 2.23}, "its_most_stretched_bond": "Mo–Cl, by 10%", "bader_charge_of_the_bound_molecule_e": -1.43, "binding_energy_eV": {"r²SCAN+rVV10": -6.57, "rev-vdW-DF2": -5.69, "optB88-vdW": -5.89, "spread": "0.88 eV (13%)"}, "vibrations": "calculated", "desorption": {"log10_prefactor_per_second_at_400_C": 18.9, "log10_rate_constant_per_second": {"r²SCAN+rVV10": [-43.1, -29.3, -20.5], "rev-vdW-DF2": [-34.6, -22.7, -15.1], "optB88-vdW": [-36.6, -24.2, -16.4], "spread": [8.5, 6.6, 5.4]}}}, "fastest_reaction_by_r²SCAN+rVV10_at_400_C": {"equation": "MoCl₅ → MoCl₄* + Cl*", "doubts": ["Some of these results are doubtful; see the notes after them."], "sort": "scission of its Mo–Cl bond", "lengths_at_its_top_Å": {"Mo–Cl, parting": 3.46}, "bader_charge_of_the_gas's_atoms_at_its_end_e": -1.78, "barrier_eV": {"r²SCAN+rVV10": 0.94, "rev-vdW-DF2": 0.86, "optB88-vdW": 0.83, "spread": "0.11 eV (12%)"}, "top_eV": {"r²SCAN+rVV10": -5.63, "rev-vdW-DF2": -4.83, "optB88-vdW": -5.07, "spread": "0.80 eV (14%)"}, "reaction_energy_eV": {"r²SCAN+rVV10": -6.79, "rev-vdW-DF2": -5.97, "optB88-vdW": -6.19, "spread": "0.82 eV (12%)"}, "vibrations": "calculated", "log10_prefactor_per_second_at_400_C": 12.8, "notes_on_the_results": {"doubts": ["By r²SCAN+rVV10 at 400 °C its product mostly falls back, so its rate rests on the assumed further step, and would be higher if that is quicker."]}}, "log10_rate_of_the_fastest_reaction_per_site_per_second": {"r²SCAN+rVV10": [2.2, 1.7, 1.4], "rev-vdW-DF2": [2.8, 2.2, 1.8], "optB88-vdW": [2.9, 2.3, 1.9], "spread": [0.7, 0.6, 0.5]}}, "SiO₂": {"cell": "1.45 nm², 101 atoms before the gas, 1×1 k-points and 540 eV", "whole_molecule": {"shortest_distances_Å": {"its Mo to the face's O": 2.28, "its Cl to the face's H": 2.11}, "bader_charge_of_the_bound_molecule_e": -0.04, "binding_energy_eV": {"r²SCAN+rVV10": -1.08, "rev-vdW-DF2": -0.9, "optB88-vdW": -1.18, "HSE06-D3(BJ)": -1.15, "spread": "0.28 eV (26%)"}, "vibrations": "calculated", "desorption": {"log10_prefactor_per_second_at_400_C": 17.6, "log10_rate_constant_per_second": {"r²SCAN+rVV10": [8.3, 10.4, 11.7], "rev-vdW-DF2": [10.0, 11.7, 12.8], "optB88-vdW": [7.4, 9.7, 11.1], "HSE06-D3(BJ)": [7.6, 9.9, 11.3], "spread": [2.6, 2.0, 1.7]}}}, "fastest_reaction_by_r²SCAN+rVV10_at_400_C": {"equation": "O–H* + MoCl₅ → O–MoCl₄* + HCl", "doubts": ["Some of these results are doubtful; see the notes after them."], "sort": "exchange of its Cl with the face's O–H", "lengths_at_its_top_Å": {"O–H, parting": 1.83, "H–Cl, forming": 1.31, "Mo–O, forming": 1.96}, "barrier_eV": {"r²SCAN+rVV10": 0.66, "rev-vdW-DF2": 0.6, "optB88-vdW": 0.56, "HSE06-D3(BJ)": 0.64, "spread": "0.10 eV (15%)"}, "top_eV": {"r²SCAN+rVV10": -0.41, "rev-vdW-DF2": -0.31, "optB88-vdW": -0.62, "HSE06-D3(BJ)": -0.51, "spread": "0.31 eV (76%)"}, "reaction_energy_with_the_by_product_in_the_gas_eV": {"r²SCAN+rVV10": -0.2, "rev-vdW-DF2": -0.15, "optB88-vdW": -0.4, "HSE06-D3(BJ)": -0.35, "spread": "0.25 eV (125%)"}, "the_same_with_the_product_settled_to_a_lower_form_which_the_rates_do_not_use_eV": {"r²SCAN+rVV10": -0.67, "rev-vdW-DF2": -0.5, "optB88-vdW": -0.65, "HSE06-D3(BJ)": -0.72, "spread": "0.22 eV (33%)"}, "desorption_barrier_of_the_by_product_eV": {"r²SCAN+rVV10": 0.34, "rev-vdW-DF2": 0.31, "optB88-vdW": 0.4, "HSE06-D3(BJ)": 0.37, "spread": "0.09 eV (26%)"}, "vibrations": "calculated", "log10_prefactor_per_second_at_400_C": 13.3, "notes_on_the_results": {"doubts": ["Another proposed path, which might be lower, came to nothing in DFT."]}}, "log10_rate_of_the_fastest_reaction_per_site_per_second": {"r²SCAN+rVV10": [3.1, 2.3, 1.8], "rev-vdW-DF2": [2.2, 1.6, 1.2], "optB88-vdW": [4.1, 3.7, 3.1], "HSE06-D3(BJ)": [3.8, 3.0, 2.4], "spread": [1.9, 2.1, 1.9]}, "other_reactions": [{"equation": "MoCl₅ → MoCl₄* + Cl*", "no_result": "DFT followed it, but its top, its product or its rate was unsound, so its values are left out. As calculated it wasn't clearly faster than those that are given, though it might be."}]}}, "inhibitor_on_the_clean_surfaces": {"TiN(100)": {"cell": "1.16 nm², 104 atoms before the gas, 3×3 k-points and 510 eV", "whole_molecule": {"shortest_distances_Å": {"its C to the face's Ti": 2.27, "its S to the face's Ti": 2.57}, "its_most_stretched_bond": "C–S, by 8%", "bader_charge_of_the_bound_molecule_e": -1.03, "binding_energy_eV": {"r²SCAN+rVV10": -1.3, "rev-vdW-DF2": -0.91, "optB88-vdW": -1.06, "spread": "0.39 eV (30%)"}, "vibrations": "calculated", "desorption": {"log10_prefactor_per_second_at_400_C": 17.9, "log10_rate_constant_per_second": {"r²SCAN+rVV10": [6.2, 8.8, 10.4], "rev-vdW-DF2": [9.9, 11.7, 12.8], "optB88-vdW": [8.4, 10.5, 11.8], "spread": [3.7, 2.9, 2.4]}}}, "fastest_reaction_by_r²SCAN+rVV10_at_400_C": {"equation": "thiophene → C₄H₃S* + H*, by C–H scission, on the face's metal atoms", "doubts": ["Some of these results are doubtful; see the notes after them."], "sort": "scission of one of its C–H bonds on the face's metal atoms", "lengths_at_its_top_Å": {"C–H, parting": 1.69}, "bader_charge_of_the_gas's_atoms_at_its_end_e": -1.15, "barrier_eV": {"r²SCAN+rVV10": 1.83, "rev-vdW-DF2": 1.71, "optB88-vdW": 1.72, "spread": "0.12 eV (7%)"}, "top_eV": {"r²SCAN+rVV10": 0.54, "rev-vdW-DF2": 0.8, "optB88-vdW": 0.66, "spread": "0.26 eV (48%)"}, "reaction_energy_eV": {"r²SCAN+rVV10": -0.33, "rev-vdW-DF2": 0.04, "optB88-vdW": -0.17, "spread": "0.37 eV (112%)"}, "vibrations": "calculated", "log10_prefactor_per_second_at_400_C": 14.8, "notes_on_the_results": {"doubts": ["By r²SCAN+rVV10 at 400 °C its H could return within a second, so its rate holds only if that H is carried off."]}}, "log10_rate_of_the_fastest_reaction_per_site_per_second": {"r²SCAN+rVV10": [-2.6, -1.6, -0.9], "rev-vdW-DF2": [-5.1, -3.5, -2.5], "optB88-vdW": [-3.7, -2.5, -1.6], "spread": [2.5, 1.9, 1.6]}, "other_reactions": [{"equation": "thiophene → C₄H₄S*, with its ring open", "r²SCAN+rVV10": {"top_eV": -0.38, "reaction_energy_eV": -0.92}, "notes_on_the_results": {"doubts": ["At 400 °C its product mostly falls back."]}}, {"equation": "thiophene → C₄H₃S* + H*, by C–H scission, with the H going to the face's N", "r²SCAN+rVV10": {"top_eV": 0.39, "reaction_energy_eV": 0.07}, "notes_on_the_results": {"doubts": ["At 400 °C its product mostly falls back."]}}]}}, "inhibitor_layers": {"TiN(100)": {"form": "a layer of C₄H₃S from thiophene, held by C–Ti and S–Ti bonds (thiophene → C₄H₃S* + ½ H₂)", "doubts": ["Some of these results are doubtful; see the notes after them."], "molecules_in_the_cell": 7, "molecules_per_nm2": 3.9, "height_Å": 5.1, "bonds_to_the_face": {"S–Ti": {"for_each_molecule": 0.9, "mean_Å": 2.83}, "C–Ti": {"for_each_molecule": 1.0, "mean_Å": 2.15}}, "share_of_the_face_hidden_from_above": 0.89, "widest_opening_from_above_Å": 2.0, "widest_opening_with_one_missing_Å": 3.9, "energy_of_adding_the_first_eV": {"r²SCAN+rVV10": -0.48, "rev-vdW-DF2": -0.26, "optB88-vdW": -0.39, "spread": "0.22 eV (46%)"}, "loss_by_H₂": {"equation": "C₄H₃S* + H₂ → thiophene + H*", "top_eV": {"r²SCAN+rVV10": 0.41, "rev-vdW-DF2": 0.43, "optB88-vdW": 0.5, "spread": "0.09 eV (22%)"}, "reaction_energy_with_the_by_product_in_the_gas_eV": {"r²SCAN+rVV10": 0.75, "rev-vdW-DF2": 0.7, "optB88-vdW": 0.85, "spread": "0.15 eV (20%)"}, "vibrations": "calculated", "log10_rate_per_molecule_per_second": {"r²SCAN+rVV10": [-1.0, -0.1, 0.5], "rev-vdW-DF2": [-1.2, -0.2, 0.4], "optB88-vdW": [-1.8, -0.7, 0.0], "spread": [0.8, 0.6, 0.5]}}, "notes_on_the_results": {"doubts": ["By r²SCAN+rVV10 this form wouldn't be taken up in 100 s at 100 Pa and then stay for a second, between 100 and 300 °C, so the layer may not form.", "The program warned of the cell with 6 molecules (density in vacuum).", "The program warned of the cell with 7 molecules (density in vacuum).", "The program warned of the cell with 8 molecules (density in vacuum).", "The program warned of the layer with a hole (density in vacuum)."]}}, "SiO₂": {"no_layer": "No layer was built, since by r²SCAN+rVV10 the whole molecule leaves within a second even at 100 °C, and no reaction that was found would leave a lasting product within an hour at 1 kPa and up to 400 °C."}}, "precursor_on_a_full_layer": {"TiN(100)": {"note": "These take the layer as given, though r²SCAN+rVV10 doesn't show it to stay at 250 or 550 °C.", "cell": "1.78 nm², with 216 atoms in the slab and its layer, 2×2 k-points and a cutoff of 510 eV", "not_searched": ["The products of an attack at the S that anchors the inhibitor, with a ligand going to the face's Ti didn't keep their bonds as DFT relaxed them."], "whole_molecule": {"shortest_distances_Å": {"its Mo to an inhibitor's S": 2.6, "its Cl to the face's Ti": 2.4}, "height_of_its_Mo_above_the_undisturbed_layer's_highest_heavy_atom_Å": -0.5, "bader_charge_of_the_bound_molecule_e": -1.29, "binding_energy_eV": {"r²SCAN+rVV10": -2.95, "rev-vdW-DF2": -2.12, "optB88-vdW": -2.46, "spread": "0.83 eV (28%)"}, "vibrations": "estimated", "desorption": {"log10_prefactor_per_second_at_400_C": 18.7, "log10_rate_constant_per_second": {"r²SCAN+rVV10": [-8.3, -2.2, 1.6], "rev-vdW-DF2": [-0.3, 3.9, 6.6], "optB88-vdW": [-3.6, 1.4, 4.6], "spread": [8.0, 6.1, 5.0]}}}, "fastest_reaction_by_r²SCAN+rVV10_at_400_C": {"equation": "MoCl₅ → MoCl₄* + Cl*", "doubts": ["Some of these results are doubtful; see the notes after them."], "sort": "scission of its Mo–Cl bond", "reaction_energy_eV": {"r²SCAN+rVV10": -1.96, "rev-vdW-DF2": -1.4, "optB88-vdW": -1.68, "spread": "0.56 eV (29%)"}, "vibrations": "from the clean face and estimated", "notes_on_the_results": {"doubts": ["Its energy rises all the way to its products, with no transition state. By r²SCAN+rVV10 at 400 °C its product mostly falls back, so its rate rests on the assumed further step, and would be higher if that is quicker."]}}, "log10_rate_of_the_fastest_reaction_per_site_per_second": {"r²SCAN+rVV10": [-9.6, -7.4, -6.1], "rev-vdW-DF2": [-7.0, -5.6, -7.0], "optB88-vdW": [-7.5, -5.8, -5.4], "spread": [2.6, 1.8, 1.6]}}}, "precursor_on_a_layer_with_one_molecule_missing": {"TiN(100)": {"note": "These take the layer as given, though r²SCAN+rVV10 doesn't show it to stay at 250 or 550 °C.", "cell": "1.78 nm², with 208 atoms in the slab and its layer, 2×2 k-points and a cutoff of 510 eV", "not_searched": ["No further reaction was searched, since in the learned potential the precursor reacts freely with the face itself."], "whole_molecule": {"shortest_distances_Å": {"its Cl to the face's Ti": 2.39, "its Mo to an inhibitor's C": 2.14}, "height_of_its_Mo_above_the_undisturbed_layer's_highest_heavy_atom_Å": -0.9, "bader_charge_of_the_bound_molecule_e": -1.1, "binding_energy_eV": {"r²SCAN+rVV10": -3.98, "rev-vdW-DF2": -3.25, "optB88-vdW": -3.58, "spread": "0.73 eV (18%)"}, "vibrations": "estimated", "desorption": {"log10_prefactor_per_second_at_400_C": 19.3, "log10_rate_constant_per_second": {"r²SCAN+rVV10": [-18.3, -9.9, -4.6], "rev-vdW-DF2": [-11.2, -4.4, -0.1], "optB88-vdW": [-14.4, -6.9, -2.1], "spread": [7.1, 5.5, 4.5]}}}, "fastest_reaction_by_r²SCAN+rVV10_at_400_C": {"equation": "MoCl₅ → MoCl₄* + Cl*", "doubts": ["Some of these results are doubtful; see the notes after them."], "sort": "scission of its Mo–Cl bond", "lengths_at_its_top_Å": {"Mo–Cl, parting": 3.35}, "barrier_eV": {"r²SCAN+rVV10": 0.26, "rev-vdW-DF2": 0.4, "optB88-vdW": 0.38, "spread": "0.14 eV (54%)"}, "top_eV": {"r²SCAN+rVV10": -3.72, "rev-vdW-DF2": -2.85, "optB88-vdW": -3.2, "spread": "0.87 eV (23%)"}, "reaction_energy_eV": {"r²SCAN+rVV10": -4.42, "rev-vdW-DF2": -3.45, "optB88-vdW": -3.8, "spread": "0.97 eV (22%)"}, "vibrations": "from the clean face and estimated", "log10_prefactor_per_second_at_400_C": 13.2, "notes_on_the_results": {"doubts": ["By r²SCAN+rVV10 at 400 °C its product mostly falls back, so its rate rests on the assumed further step, and would be higher if that is quicker."]}}, "log10_rate_of_the_fastest_reaction_per_site_per_second": {"r²SCAN+rVV10": [3.9, 3.3, 2.8], "rev-vdW-DF2": [1.9, 1.6, 1.4], "optB88-vdW": [2.1, 1.8, 1.6], "spread": [2.0, 1.7, 1.4]}}}, "comparison": {"about": "These are calculated steps on ideal slabs, and no forecast of whether or where a film grows, even where the methods agree. A rule that we built on such steps called 22 of 50 published cases of selective deposition rightly (44%), where always saying “no selectivity” gets 25. What follows comes from the same states as the rates above. The precursor's uptake is how often an empty site gains it for at least a second. Where the bound molecule stays that long, every collision is assumed to count, less any that a calculated saddle before that state turns back. Otherwise it's the collisions times the chance of its likeliest reaction that leaves its central atom there. It has a range where a product can fall back or carry that atom off, or where the whole molecule, if it ignored its neighbours, would fill most sites but leaves within a second, as the further step that uses that state up takes a second or no time. Where r²SCAN+rVV10 has a by-product leave within that second, its calculated exit is the further step, and gives no range. By our own criterion the inhibitor stays where a lone molecule takes the layer's form within 100 s at 100 Pa, and then can't return to the gas within a second. A form that loses an H to a metal, or an acidic one to a bare metallic nitride's N or a metal's adsorbed O (whose hop to the metal is assumed), stays instead unless it's over 0.2 eV uphill in free energy, with that H adsorbed or gone as H₂ at 0.1 Pa, and always where we lack the H's energy. The layer is then taken to be complete, unless heat removes one of its molecules, or takes one over the top of a scission on a metal (other than a β hydrogen's), within a second, which may only thin it, and the precursor then has no rate. Nor has it where a form that wouldn't last crosses such a top, or loses one of two fragments other than H, sooner than it returns to the gas. Otherwise, where no form stays the surface is taken to be clean, though a few molecules may still break there, and where only another form does, whose layer wasn't calculated, the precursor has no rate. A layer is full by our own cut-off on what a further molecule gains, and a missing molecule's site is as it was before the inhibitor came. Further bonds, cross-links and reactions of a molecule's leftover ligands are left out, and only a few sorts of loss were searched. A form that has given off a by-product is assumed not to return, though on a hydroxylated oxide it might, by taking a neighbouring OH's proton.", "the_inhibitor's_fate": {"TiN(100)": {"note": "These leave out its decomposition, which has no calculated rate.", "r²SCAN+rVV10": ["reacts too slowly to stay", "stays only if its by-product can't return", "doesn't stay"], "rev-vdW-DF2": ["reacts too slowly to stay", "doesn't stay", "doesn't stay"], "optB88-vdW": ["reacts too slowly to stay", "reacts too slowly to stay", "doesn't stay"]}, "SiO₂": {"r²SCAN+rVV10": ["doesn't stay", "doesn't stay", "doesn't stay"], "rev-vdW-DF2": ["doesn't stay", "doesn't stay", "doesn't stay"], "optB88-vdW": ["doesn't stay", "doesn't stay", "doesn't stay"], "HSE06-D3(BJ)": ["doesn't stay", "doesn't stay", "doesn't stay"], "ωB97M-V": ["doesn't stay", "doesn't stay", "doesn't stay"]}}, "log10_of_the_precursor's_uptake_on_TiN(100)_over_that_on_SiO₂": {"without the inhibitor": {"r²SCAN+rVV10": [1.0, 1.8, 2.2], "rev-vdW-DF2": [2.0, 2.5, 2.8], "optB88-vdW": [0.0, 0.4, 1.0], "spread": [2.0, 2.1, 1.8]}}, "at_400_C": {"the inhibitor": "By r²SCAN+rVV10, on TiN(100) the inhibitor stays only if its by-product can't return, and on SiO₂ it doesn't stay. On TiN(100) the layer's form lasts only if the H that it loses is carried off. On TiN(100) H₂ removes a better-held molecule of the layer in about 10^0 s (C₄H₃S* + H₂ → thiophene + H*, +0.8 eV). What that leaves can differ from the calculated gap. On TiN(100) the full layer's free energy is about 1.0 eV a cell above that of the clean face, with its by-product at 0.1 Pa, so it may not fill. On TiN(100) no rate is given for the layer's loss by heat. By rev-vdW-DF2, on TiN(100) it doesn't stay. By optB88-vdW, on TiN(100) it reacts too slowly to stay.", "without the inhibitor": "By r²SCAN+rVV10, on TiN(100) the precursor binds by 6.6 eV and stays, and is assumed to be taken up at every collision, which is an upper limit, as any barrier on its way in is left out. On SiO₂ the precursor is taken up by reacting (O–H* + MoCl₅ → O–MoCl₄* + HCl), at about 10^2 s⁻¹. On SiO₂ that reaction may have an easier way than the one that is given, so the rate may be too low. Its calculated uptake is at least tenfold faster on TiN(100) by r²SCAN+rVV10 and rev-vdW-DF2, but within tenfold on the two by optB88-vdW. It's over 1 s⁻¹ on both by all 3 methods."}}, "run_times": {"about": "Measured hours of all the calculations that this pair draws on, most of which other records share. A card is a GPU.", "programs": ["dft", "dft", "PET-MAD-S 1.6.0", "simple-dftd3 1.7"], "r²SCAN+rVV10": {"core_hours": 1285.6}, "rev-vdW-DF2": {"core_hours": 155.28}, "optB88-vdW": {"core_hours": 156.48}, "HSE06-D3(BJ)": {"core_hours": 1.52, "card_hours": 0.07}, "ωB97M-V": {"core_hours": 0.35, "card_hours": 0.01}, "searches, and other runs": {"core_hours": 350.89, "card_hours": 0.14}}}